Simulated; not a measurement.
{"formula": "GaAl3P4", "space_group": "P-43m", "property": "a dopant's or impurity's charge states, levels and formation energy", "of": {"defect": "Zr on Al's site"}, "series": ["Guests on Al's site in GaAl3P4 (P-43m)", "Zr on Al's site in different crystals"], "results": {"r²SCAN": {"method": {"name": "r²SCAN supercell at one k-point, searched from several starting structures in PBEsol, corrected for its size, and set against HSE06's band edges, with the energies of the states that are stable or nearly so from a larger supercell of 96 atoms", "program": "VASP 6.6.1 for the supercells and the alignment of the band edges, and our DFT code for the host's permittivities, gap in HSE06 and competing phases, with our own scripts for the search, the relaxations and the size correction", "known_error": "As it's run here, against 33 measured levels of 4d and 5d metals on a site (21 in Si or Ge), this method was 0.18 eV off on average, or 14% of the gap (35% at worst), and mostly too high, where guessing mid-gap is 26% off. Any that it didn't find in the gap (5) count as at its edge. That passed our mark. As it's run here, 16 levels of single donors were 0.12 eV from measured ones on average, or 39% of their mean depth. It gave no value for 4 more, which may be the harder ones. The tests of the method as it's run here weren't blind: the calculation, and our rules for which values count, were refined after results on those cases had been seen, though nothing was fitted to them. With earlier builds and no larger supercell, a blind test missed our pass mark on 20 donors, whose depths were 0.15 eV from measured ones on average (75% of the mean depth). Formation energies were checked only for 8 interstitial 3d metals in Si, and were 0.43 eV (16%) from measured ones on average, and mostly too low.", "formation_energies": "They are VASP's, all shifted by under 0.01 eV, which is our DFT code's difference from it on single points at a charge of +1, each with its own elements. That is because VASP's PAW files here are lighter."}, "values": {"host_band_gap_in_HSE06_eV": 2.31, "stable_charges": [1, 0], "further_charges_may_be_stable": true, "transition_levels": [{"charges": "+1/0", "rests_on": "the carrier's orbital in the distorted cell without it, which avoids self-interaction", "above_valence_band_eV": 1.54, "below_conduction_band_eV": 0.76, "kind": "electron localised at the defect"}], "formation_energy_with_fermi_level_at_valence_band_top_eV": {"+1": 1.17, "0": 2.71, "-1": 5.34}, "formation_energy_with_fermi_level_in_mid_gap_eV": 2.32, "growth_for_these_energies": {"favours_the_defect": "most", "chemical_potentials_from_elements_at_0_K_eV": {"Zr": -2.08, "Al": -0.45}, "in_equilibrium_with": ["solid AlP from the Materials Project", "solid ZrP from the Materials Project"]}, "unpaired_electrons": {"+1": 0, "0": 1}, "capture_of_a_carrier": {"charge_before": 0, "captures": "hole", "zero_phonon_line_eV": 1.54, "relaxation_energy_eV": 0.12, "mean_phonon_energy_meV": null, "huang_rhys_factor": null, "classical_barrier_to_nonradiative_capture_eV": null, "emission_peak_if_radiative_eV": 1.43, "emission_width_at_300_K_eV": 0.18}}, "bader_charges": {"method": "Bader's partition of r²SCAN's density in our DFT code, on VASP's structures and spins, in units of e. They are usually much smaller than formal charges.", "by_the_cell's_charge": {"+1": {"guest": 1.89, "atom_that_it_replaces": 2.21, "nearest_neighbours": [{"element": "P", "count": 4, "mean_charge": -1.69, "in_the_perfect_crystal": -1.89}]}}}, "second_code": {"method": "Our DFT code repeated the stable states in r²SCAN as single points on VASP's structures and spins, with its own PAW files and its own energies of the elements. It then searched each for a lower electronic state, with the spin free and the atoms held. The structures, the band edges, any change in a larger supercell and any hydrogen-like estimate are taken from the first calculation, so those aren't checked. For a localised carrier only the closed shell at its structure was repeated, since its energy is taken from that.", "levels_above_valence_band": {"(+1/0)": {"VASP_eV": 1.54, "dft_eV": 1.55, "difference_as_percent_of_the_gap": 0.3}}, "formation_energy_from_the_elements_in_mid_gap": {"VASP_eV": 0.69, "dft_eV": 0.69, "difference_as_percent": 0.1}, "search_by_charge": {"+1": "It found no state more than 0.05 eV lower."}}}, "HSE06": {"method": {"name": "HSE06 supercell at one k-point, with the atoms relaxed from where r²SCAN left them after a search in PBEsol, and corrected for its size, with r²SCAN's changes of energy in a larger supercell of 96 atoms", "program": "Our DFT code, after the semilocal runs in VASP 6.6.1, with our own scripts for the search, the relaxations and the size correction", "known_error": "As it's run here, against 33 measured levels of 4d and 5d metals on a site (21 in Si or Ge), this method was 0.12 eV off on average, or 10% of the gap (32% at worst), and mostly too high, where guessing mid-gap is 26% off. Any that it didn't find in the gap (6) count as at its edge. That passed our mark. As it's run here, 19 levels of single donors were 0.10 eV from measured ones on average, or 32% of their mean depth. It gave no value for 1 more, which may be the harder ones. The tests of the method as it's run here weren't blind: the calculation, and our rules for which values count, were refined after results on those cases had been seen, though nothing was fitted to them. With an earlier build of VASP, no larger supercell and the atoms held, a blind test missed our pass mark on 20 donors, whose depths were 0.13 eV from measured ones on average (59% of the mean depth)."}, "values": {"host_band_gap_eV": 2.31, "stable_charges": [1, 0], "further_charges_may_be_stable": true, "transition_levels": [{"charges": "+1/0", "above_valence_band_eV": 1.6, "below_conduction_band_eV": 0.7}], "capture_of_a_carrier": {"charge_before": 0, "captures": "hole", "zero_phonon_line_eV": 1.6, "relaxation_energy_eV": 0.12, "mean_phonon_energy_meV": null, "huang_rhys_factor": null, "classical_barrier_to_nonradiative_capture_eV": null, "emission_peak_if_radiative_eV": 1.48, "emission_width_at_300_K_eV": 0.19}}}, "DD-RSH-CAM": {"method": {"name": "DD-RSH-CAM supercell at one k-point, with the atoms relaxed from where r²SCAN left them after a search in PBEsol, and corrected for its size, with r²SCAN's changes of energy in a larger supercell of 96 atoms", "program": "Our DFT code, after the semilocal runs in VASP 6.6.1, with our own scripts for the search, the relaxations and the size correction", "known_error": "As it's run here, against 31 measured levels of 4d and 5d metals on a site (21 in Si or Ge), this method was 0.17 eV off on average, or 13% of the gap (32% at worst), and mostly too high, where guessing mid-gap is 25% off. Any that it didn't find in the gap (6) count as at its edge. That passed our mark. It gave no value for 2 more. As it's run here, 20 levels of single donors were 0.15 eV from measured ones on average, or 50% of their mean depth, and mostly too deep. The tests of the method as it's run here weren't blind: the calculation, and our rules for which values count, were refined after results on those cases had been seen, though nothing was fitted to them. With an earlier build of VASP, no larger supercell and the atoms held, a blind test missed our pass mark on 17 donors, whose depths were 0.19 eV from measured ones on average (79% of the mean depth)."}, "values": {"host_band_gap_eV": 2.46, "stable_charges": [1, 0], "further_charges_may_be_stable": true, "transition_levels": [{"charges": "+1/0", "above_valence_band_eV": 1.72, "below_conduction_band_eV": 0.74}], "capture_of_a_carrier": {"charge_before": 0, "captures": "hole", "zero_phonon_line_eV": 1.72, "relaxation_energy_eV": 0.12, "mean_phonon_energy_meV": null, "huang_rhys_factor": null, "classical_barrier_to_nonradiative_capture_eV": null, "emission_peak_if_radiative_eV": 1.59, "emission_width_at_300_K_eV": 0.19}}}}, "agreement": "The functionals r²SCAN, HSE06 and DD-RSH-CAM agree that this defect can turn positive (a donor level), and that it is stable at a charge of +1 and 0. A level counts here however deep it is, and needn't dope the crystal. Further charges may be stable in each. The one level that can be compared is (+1/0): r²SCAN, HSE06 and DD-RSH-CAM put it 67%, 69% and 70% of the way up their gaps, and differ by 3% of the gap. These results aren't independent: the hybrids start from r²SCAN's structures and spins, or from each other's, and try no other charge, and r²SCAN takes HSE06's band edges.", "formation_energy_from_the_elements_in_mid_gap": {"about": "The guest comes from its element at 0 K, and any atom that it replaces returns to its own, so no compound limits their chemical potentials. The Fermi level is in the middle of HSE06's gap, and each method has its own lowest charge there. The elements have r²SCAN's structures and magnetic orders in each method, but for weak moments and moves worth under 0.05 eV, and any change that r²SCAN found in a larger supercell is added in each. Unless it's noted otherwise, the r²SCAN and rev-vdW-DF2 values are VASP's, shifted by our DFT code's difference from it on single points in r²SCAN. The HSE06 value comes from the same code and supercells as its levels, with no dispersion forces. The rev-vdW-DF2 value comes from single points in VASP on r²SCAN's structures and spins, at each charge within 0.5 eV of the lowest in r²SCAN. HSE06's and rev-vdW-DF2's formation energies haven't been checked against measurements. HSE06's value rests on elemental Zr, and a hybrid is poorly suited to a metal with partly filled d bands.", "r²SCAN": {"program": "VASP, shifted towards our DFT code", "charge": 1, "energy_eV": 0.69}, "HSE06": {"program": "our DFT code", "charge": 1, "energy_eV": 0.8, "by_charge_with_fermi_level_at_valence_band_top_eV": {"+1": -0.36, "0": 1.24}}, "rev-vdW-DF2": {"program": "VASP, shifted towards our DFT code", "charge": 1, "energy_eV": 0.98}, "agreement": {"on_the_sign": "they agree", "spread_eV": 0.29, "spread_as_percent_of_the_mean_size": 35}}, "explaining_quantities": {"about": "These are for the first supercell, and the charges that came out stable, except those whose energy is only an estimate. Each functional relaxes from the last one's structure, and stops once it's predicted to gain under 8 meV more (16 in r²SCAN, after its first step), so distances may be a few hundredths of an Å off its own minimum, or still the last one's. One k-point can split bonds that should be equal, by as much as 6% for a soft centre in a narrow gap, and so a splitting of that size doesn't show a real distortion. A guest's move off its site may be false too. Orbitals are Kohn–Sham ones at the supercell's one k-point, which misses the band edges, and count from that functional's own valence-band top with no correction for the cell's charge, so they aren't transition levels. The nearest atoms needn't all be bonded.", "host_band_edges_on_r²SCAN's_structure_with_the_mean_potentials_aligned": {"r²SCAN": {"valence_band_top_eV": 0.0, "conduction_band_bottom_eV": 1.94}, "HSE06": {"valence_band_top_eV": -0.29, "conduction_band_bottom_eV": 2.02}}, "host_static_permittivity_in_r²SCAN_principal_values": [10.0, 10.0, 10.0], "r²SCAN": {"moments_and_shares": "within VASP's atomic spheres", "nearest_atoms_of_the_replaced_atom_Å": {"P": [2.37, 2.37, 2.37, 2.37]}, "by_charge": {"+1": {"no_atom_moved_in_this_functional": true, "nearest_atoms_Å": {"P": [2.5, 2.51, 2.51, 2.51]}, "guest_off_its_site_Å": 0.03, "largest_move_of_a_host_atom_Å": 0.15, "the_cell's_moment_μB": 0, "highest_filled_orbital": {"eV": -0.61, "percent_on_the_guest": 4}, "lowest_empty_orbital": {"eV": 1.6, "percent_on_the_guest": 71}}, "0": {"nearest_atoms_Å": {"P": [2.53, 2.53, 2.53, 2.53]}, "guest_off_its_site_Å": 0.01, "largest_move_of_a_host_atom_Å": 0.17, "percent_of_the_trapped_carrier_on_the_guest": 73}}}, "HSE06": {"moments_and_shares": "Hirshfeld's and Voronoi's, in our DFT code", "nearest_atoms_of_the_replaced_atom_Å": {"P": [2.37, 2.37, 2.37, 2.37]}, "by_charge": {"+1": {"no_atom_moved_in_this_functional": true, "nearest_atoms_Å": {"P": [2.5, 2.51, 2.51, 2.51]}, "guest_off_its_site_Å": 0.03, "largest_move_of_a_host_atom_Å": 0.15, "the_cell's_moment_μB": 0, "highest_filled_orbital": {"eV": -0.65, "percent_on_the_guest": 2}, "lowest_empty_orbital": {"eV": 2.1, "percent_on_the_guest": 46}}, "0": {"nearest_atoms_Å": {"P": [2.52, 2.52, 2.52, 2.52]}, "guest_off_its_site_Å": 0.02, "largest_move_of_a_host_atom_Å": 0.16, "the_cell's_moment_μB": 1, "moment_on_the_guest_μB": 0.62, "highest_filled_orbital": {"eV": 1.47, "percent_on_the_guest": 53}, "lowest_empty_orbital": {"eV": 2.59, "percent_on_the_guest": 20}}}}, "DD-RSH-CAM": {"moments_and_shares": "Hirshfeld's and Voronoi's, in our DFT code", "nearest_atoms_of_the_replaced_atom_Å": {"P": [2.37, 2.37, 2.37, 2.37]}, "by_charge": {"+1": {"no_atom_moved_in_this_functional": true, "nearest_atoms_Å": {"P": [2.5, 2.5, 2.5, 2.51]}, "guest_off_its_site_Å": 0.03, "largest_move_of_a_host_atom_Å": 0.15, "the_cell's_moment_μB": 0, "highest_filled_orbital": {"eV": -0.65, "percent_on_the_guest": 2}, "lowest_empty_orbital": {"eV": 2.32, "percent_on_the_guest": 44}}, "0": {"nearest_atoms_Å": {"P": [2.53, 2.53, 2.53, 2.53]}, "guest_off_its_site_Å": 0.02, "largest_move_of_a_host_atom_Å": 0.18, "the_cell's_moment_μB": 1, "moment_on_the_guest_μB": 0.63, "highest_filled_orbital": {"eV": 1.46, "percent_on_the_guest": 54}, "lowest_empty_orbital": {"eV": 2.78, "percent_on_the_guest": 18}}}}}, "structure": {"host": {"relaxed_in": "r²SCAN", "relaxed_by": "our DFT code", "cell": {"a": 5.473}, "sites": [["Ga", "1a", 0, 0, 0], ["Al", "3c", 0, 0.5, 0.5], ["P", "4e", 0.2502, 0.2502, 0.2502]], "starting_structure": "an ordered model of a disordered alloy, made by putting other elements into a structure from the Materials Project or the Crystallography Open Database and relaxing it with the learned potential PET-OMat"}, "defect_in_r²SCAN": {"supercell_vectors_Å": [[-5.473, -5.473, 5.473], [-5.473, 5.473, 5.473], [-5.473, 0.0, -10.945]], "the_16_nearest_atoms_from_the_guest_by_charge_Å": {"+1": [["P", 1.45, 1.44, 1.45], ["P", -1.44, 1.43, -1.47], ["P", -1.43, -1.48, 1.43], ["P", 1.43, -1.47, -1.45], ["Al", -2.76, -0.01, 2.75], ["Al", -2.77, 2.75, 0.0], ["Al", 2.77, -0.01, -2.77], ["Al", 2.78, 2.75, -0.02], ["Al", 2.78, -0.04, 2.76], ["Ga", -0.02, 2.77, 2.78], ["Al", -2.77, -0.04, -2.78], ["Al", -2.76, -2.79, -0.03], ["Al", 2.77, -2.79, 0.01], ["Ga", 0.03, 2.76, -2.8], ["Ga", 0.04, -2.81, 2.78], ["Ga", -0.03, -2.8, -2.79]], "0": [["P", 1.45, 1.47, 1.46], ["P", -1.44, 1.47, -1.47], ["P", 1.44, -1.49, -1.46], ["P", -1.44, -1.49, 1.46], ["Al", -2.75, -0.01, 2.75], ["Al", 2.75, -0.01, -2.75], ["Al", 2.76, -0.01, 2.76], ["Al", -2.75, -0.01, -2.77], ["Al", -2.76, 2.77, -0.01], ["Al", 2.77, 2.77, 0.0], ["Al", 2.76, -2.78, 0.0], ["Al", -2.76, -2.78, -0.01], ["Ga", 0.0, 2.78, 2.78], ["Ga", 0.0, 2.78, -2.79], ["Ga", 0.0, -2.8, 2.78], ["Ga", 0.0, -2.8, -2.79]]}}}, "notes": {"on all the methods": ["Charges from +1 to −3 were calculated, in a supercell of 48 atoms whose images lie 9.5 Å apart. There, at one mean-value k-point, away from Γ, VASP relaxed 30 defect structures with PBEsol, and then, with r²SCAN, the best at each charge that the defect held. A relaxation stops, often at its first step in the second functional, once it is predicted to gain under 4 meV more in the first or 8 meV in the second (16 after its first step), and that gain is counted. One that runs out of steps may have up to 50 meV left. The size correction (after Kumagai and Oba) uses a static permittivity of 10.0. Of the structures in PBEsol, 12 began from random distortions, at charges of +1, 0 and −1. Where PBEsol left other forms near the best there, the lowest few were relaxed in r²SCAN too. That stage found no clearly lower state that is counted.", "Only the nearest neighbours are listed, so longer bonds may be left out.", "Every value leaves out spin–orbit coupling, which in r²SCAN narrows the host's gap by 0.02 eV (1%).", "The host was relaxed with its symmetry kept. On a coarser k-mesh that both codes took, VASP's gap with the supercell's PAW files differs from our DFT code's in HSE06 by +0.003 eV (+0.1%), and in DD-RSH-CAM by +0.009 eV (+0.4%).", "DD-RSH-CAM's share of exact exchange comes from the electronic permittivity in r²SCAN, and wasn't made self-consistent. Fitted to the screening in the random-phase approximation on r²SCAN's bands, its inverse range is 1.24 Å⁻¹.", "The search can still miss a lower structure. In 91 settled defects of a random sample, twelve further random starting structures at each charge that they held lowered the least energy at some Fermi level by over 0.1 eV in 11, in r²SCAN's first supercell. The median of those falls was 0.4 eV (17% of the gap), and the largest 1.9 eV. Counting unstable charges too, 27 of 424 states fell by over 0.1 eV. This record's values include no such further random structures.", "To scale any error here, 0.1 eV is 4.3% of this crystal's gap in HSE06. The tests and other runs of ours that the methods' notes cite mostly used earlier builds of the programs."], "on r²SCAN": ["Aligned by the mean electrostatic potential, HSE06's valence-band top lies 0.29 eV below r²SCAN's, and its conduction-band bottom 0.08 eV above r²SCAN's, whose gap is 1.94 eV with the supercell's settings. Unless it is said below, a deep level stays put while those edges move, so its depth changes by that edge's shift.", "With r²SCAN, VASP also relaxed the states that are stable or nearly so in a larger supercell, of 96 atoms whose images lie 13.4 Å apart, and corrected them likewise. That changed their energies by 0.00 eV at +1, −0.01 eV at 0 and −0.02 eV at 0 with the electron trapped. The results include those changes, while the structures and the relaxation that follows a capture are the first cell's. Any other charge takes the change of the nearest one that was repeated without a trapped carrier. Counting from the valence-band top, the first cell alone gave (+1/0) at 1.56 eV.", "At the level (+1/0) the electron is localised on a single Zr (one with 4 P neighbours). Its energy is taken from the orbital that it fills, in the distorted cell with that orbital empty, since r²SCAN would spread it out, and moves with the conduction-band bottom from r²SCAN to HSE06. It isn't known whether the defect can turn negative, since no starting structure put a second electron into the first one's distortion.", "At a charge of +1, it has 4 P at 2.51 Å, where Al had 4 P at 2.37 Å. At a charge of 0 the defect has the localised electron. 73% of its orbital is on one Zr. The Zr's 4 bonds to P, of 2.51 Å, lengthen by 0.02 Å.", "These energies put the crystal 3 meV per atom above its competing phases of other formulas, which is within the functional's error, so it is taken as level with them, which narrows the chemical potentials' range or fixes them.", "At a charge of 0 the defect can capture a hole from the valence-band top, which frees 1.54 eV. The atoms then move, by 0.9 amu^½ Å in mass-weighted distance, and give 0.12 eV to phonons, so the emission peaks at 1.43 eV. Of that relaxation, 0.05 eV is the correction for the cell's size, mostly for the ions' polarisation beyond it. The motion and its forces are only those within the cell. They relax too little within the cell for the phonons' energy to be told from noise, but by a classical estimate the band is 0.18 eV wide at half its height at 300 K. As it came, that energy is 40 meV, for a Huang–Rhys factor of 2.9, which is only for information. The two states' parabolas cross 4.4 eV up, which is the classical barrier to capture without light. Any error in HSE06's gap passes into these energies. This isn't the light of a transition within Zr's own d or f shells, which wasn't calculated. With so little relaxation the barrier can't be told from noise either. In our tests of an earlier version of this method in GaN, emission peaks were 0.15 to 0.9 eV too low, or 4 to 26% of its gap.", "Where Zr has a partly filled d or f shell, its levels are less sure, since r²SCAN misplaces such a shell.", "With the Fermi level at the valence-band top, the formation energy is 8.36 eV at a charge of −2 and 11.70 eV at −3. By these runs those charges are never stable, and in a larger cell the defect may not keep them.", "The chemical potentials rest on energies at 0 K in r²SCAN, by our DFT code, of the elements, the host and any competing phases, each relaxed within its symmetry and searched for lower magnetic states in small cells. Those phases were picked from lists of known and predicted crystals by earlier calculations and learned potentials' estimates, so one may have been missed. Unmeasured cells that seem to be only the host with a little of the guest weren't counted.", "The formation energy depends only on the difference between the two chemical potentials, and other pairs may give the same."], "on HSE06": ["Our DFT code then relaxed the perfect cell and six of the defect's structures in HSE06, on the same lattice. The perfect cell's atoms hardly moved. The valence-band top and the gap of 2.31 eV are HSE06's by our DFT code for the crystal's own cell, whose atoms were relaxed likewise, but on a k-mesh and with its symmetry kept. That hardly changed the gap.", "At each structure's end our DFT code searched for a lower electronic state, with the net spin free. The atoms were held in that search, so it can miss a state that is lower only once they have moved. At a charge of −3 it found a state 0.06 eV lower, with a net moment of 0.0 μB, which isn't counted, since a carrier is in a band or a wide orbital there, which gains too much by exchange with itself in so small a cell.", "With r²SCAN, VASP also relaxed the states that are stable or nearly so in a larger supercell, of 96 atoms whose images lie 13.4 Å apart, and corrected them likewise. That changed their energies by 0.00 eV at +1 and −0.02 eV at 0. HSE06 wasn't run in that cell, and its energies at those charges are given the same changes. Any other charge takes the change of the nearest one that was repeated without a trapped carrier. Where its own electron is spread and not trapped, that state takes the change of the one without it.", "As the Fermi level rises through the gap, the defect's charge goes from +1 to 0. (+1/0) lies 1.60 eV above the valence-band top and 0.70 eV below the conduction-band bottom. No negative state was found to be stable in the gap (but no starting structure put a second electron into the first one's distortion).", "Counting from the valence-band top, the study from r²SCAN's energies, in the same gap, has (+1/0) at 1.54 eV. That study's energy at a charge of 0 isn't plain r²SCAN's, whose self-interaction tends to spread a carrier. The trapped electron's energy is taken from its orbital, as calculated in the same structure without that carrier.", "At a charge of +1, it has 4 P at 2.51 Å, where Al had 4 P at 2.37 Å. At a charge of 0, with one unpaired electron and 62% of the atoms' spin on one Zr, it has 4 P at 2.52 Å, where Al had 4 P at 2.37 Å.", "The defect's own relaxation in HSE06 gained 0.00 eV at +1, 0.01 eV at 0, 0.01 eV at −1, 0.01 eV at −2 and 0.01 eV at −3. With self-interaction taken out, the study in r²SCAN traps an electron 0.76 eV from the conduction-band bottom, at a charge of 0. Methods can differ by half an eV or more on such a carrier, even on one structure.", "At a charge of 0 the defect can capture a hole from the valence-band top, which frees 1.60 eV. The atoms then move, by 1.0 amu^½ Å in mass-weighted distance, and give 0.12 eV to phonons, so the emission peaks at 1.48 eV. Of that relaxation, 0.06 eV is the correction for the cell's size, mostly for the ions' polarisation beyond it. The motion and its forces are only those within the cell. They relax too little within the cell for the phonons' energy to be told from noise, but by a classical estimate the band is 0.19 eV wide at half its height at 300 K. As it came, that energy is 39 meV, for a Huang–Rhys factor of 3.2, which is only for information. The two states' parabolas cross 4.4 eV up, which is the classical barrier to capture without light. Any error in HSE06's gap passes into these energies. This isn't the light of a transition within Zr's own d or f shells, which wasn't calculated. With so little relaxation the barrier can't be told from noise either. This hybrid's light, as it's calculated here, wasn't checked against measurement.", "Where Zr has a partly filled d or f shell, its levels are less sure, since its starting structures and spins come from semilocal functionals, and a hybrid too can misplace such a shell."], "on DD-RSH-CAM": ["Our DFT code then relaxed the perfect cell and six of the defect's structures in DD-RSH-CAM, on the same lattice. The perfect cell's atoms moved by up to 0.01 Å, which gained 0.01 eV, and the defect's structures were given the same moves beforehand. The valence-band top and the gap of 2.46 eV are DD-RSH-CAM's by our DFT code for the crystal's own cell, whose atoms were relaxed likewise, but on a k-mesh and with its symmetry kept. That widened the gap by 0.01 eV. DD-RSH-CAM's share of exact exchange falls from 100% at short range to 13% at long range, which is the inverse of the crystal's electronic permittivity, and is half way between at 0.4 Å.", "At each structure's end our DFT code searched for a lower electronic state, with the net spin free. The atoms were held in that search, so it can miss a state that is lower only once they have moved. At a charge of −3 it found a state 0.06 eV lower, with a net moment of 0.0 μB, which isn't counted, since a carrier is in a band or a wide orbital there, which gains too much by exchange with itself in so small a cell.", "With r²SCAN, VASP also relaxed the states that are stable or nearly so in a larger supercell, of 96 atoms whose images lie 13.4 Å apart, and corrected them likewise. That changed their energies by 0.00 eV at +1 and −0.02 eV at 0. DD-RSH-CAM wasn't run in that cell, and its energies at those charges are given the same changes. Any other charge takes the change of the nearest one that was repeated without a trapped carrier. Where its own electron is spread and not trapped, that state takes the change of the one without it.", "As the Fermi level rises through the gap, the defect's charge goes from +1 to 0. (+1/0) lies 1.72 eV above the valence-band top and 0.74 eV below the conduction-band bottom. No negative state was found to be stable in the gap (but no starting structure put a second electron into the first one's distortion).", "Counting from the valence-band top, the study from r²SCAN's energies, in HSE06's gap of 2.3 eV, has (+1/0) at 1.54 eV. That puts (+1/0) 0.76 eV below HSE06's conduction-band bottom. That study's energy at a charge of 0 isn't plain r²SCAN's, whose self-interaction tends to spread a carrier. The trapped electron's energy is taken from its orbital, as calculated in the same structure without that carrier.", "At a charge of +1, it has 4 P at 2.50 Å, where Al had 4 P at 2.37 Å. At a charge of 0, with one unpaired electron and 63% of the atoms' spin on one Zr, it has 4 P at 2.53 Å, where Al had 4 P at 2.37 Å.", "The defect's own relaxation in DD-RSH-CAM gained 0.00 eV at +1, 0.00 eV at 0, 0.01 eV at −1, 0.01 eV at −2 and 0.01 eV at −3. With self-interaction taken out, the study in r²SCAN traps an electron 0.76 eV from the conduction-band bottom, at a charge of 0. Methods can differ by half an eV or more on such a carrier, even on one structure.", "At a charge of 0 the defect can capture a hole from the valence-band top, which frees 1.72 eV. The atoms then move, by 0.9 amu^½ Å in mass-weighted distance, and give 0.12 eV to phonons, so the emission peaks at 1.59 eV. Of that relaxation, 0.05 eV is the correction for the cell's size, mostly for the ions' polarisation beyond it. The motion and its forces are only those within the cell. They relax too little within the cell for the phonons' energy to be told from noise, but by a classical estimate the band is 0.19 eV wide at half its height at 300 K. As it came, that energy is 41 meV, for a Huang–Rhys factor of 3.1, which is only for information. The two states' parabolas cross 5.1 eV up, which is the classical barrier to capture without light. Any error in DD-RSH-CAM's gap passes into these energies. This isn't the light of a transition within Zr's own d or f shells, which wasn't calculated. With so little relaxation the barrier can't be told from noise either. This hybrid's light, as it's calculated here, wasn't checked against measurement.", "Where Zr has a partly filled d or f shell, its levels are less sure, since its starting structures and spins come from semilocal functionals, and a hybrid too can misplace such a shell."]}, "run_times": ["HSE06 single point, with a search for lower states, in our DFT code, 2 runs (48 atoms): 34 to 61 s each on 8 vCPUs (AMD EPYC).", "HSE06 relaxation, with a search for lower states, in our DFT code, 7 runs (48 atoms): 26 to 778 s each on 8 vCPUs (AMD EPYC, Intel Xeon).", "HSE06 band edges of the host in our DFT code (8 atoms): 6 s on 16 vCPUs (AMD EPYC).", "HSE06 relaxation of the host's own cell in our DFT code (8 atoms): 13 s on 8 vCPUs (AMD EPYC).", "HSE06 band edges of the host in our DFT code (8 atoms): 11 s on 8 vCPUs (AMD EPYC).", "DD-RSH-CAM single point, with a search for lower states, in our DFT code, 2 runs (48 atoms): 70 to 133 s each on 8 vCPUs (AMD EPYC, Intel Xeon).", "DD-RSH-CAM relaxation, with a search for lower states, in our DFT code, 7 runs (48 atoms): 40 to 647 s each on 8 vCPUs (AMD EPYC, Intel Xeon).", "DD-RSH-CAM band edges of the host in our DFT code (8 atoms): 5 s on 16 vCPUs (AMD EPYC).", "DD-RSH-CAM relaxation of the host's own cell in our DFT code (8 atoms): 17 s on 8 vCPUs (AMD EPYC).", "DD-RSH-CAM band edges of the host in our DFT code (8 atoms): 25 s on 8 vCPUs (Intel Xeon).", "HSE06 single point of a reference in our DFT code, 2 runs (1 to 2 atoms): 11 to 18 s each on 8 vCPUs (AMD EPYC).", "r²SCAN single point, with a search for lower states, in our DFT code, 3 runs (48 atoms): 24 to 82 s each on 8 vCPUs (AMD EPYC, Intel Xeon).", "r²SCAN single point of a reference in our DFT code, 2 runs (1 to 2 atoms): 7 to 13 s each on 8 vCPUs (Intel Xeon)."]}